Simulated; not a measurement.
{"formula": "Ga2TeS4", "space_group": "I4/m", "property": "point defect", "of": {"defect": "Te vacancy"}, "method": {"name": "r²SCAN+rVV10 supercell at one k-point, searched from several starting structures in PBEsol, corrected for its size, and set against HSE06's band edges", "program": "VASP 6.6.1, with our DFT code for the band edges and the permittivity, our DFT code for the search for higher spins, and pydefect 0.10.1 for the correction", "known_error": "Seven anion vacancies' levels were 0.6 eV from measured ones on average; formation energies were 0.5 eV off for Schottky and Frenkel pairs, nearly all in halides, and a like calculation of neutral oxygen vacancies was 0.8 eV off."}, "notes": ["Charges from +2 to −2 were calculated, in a supercell of 56 atoms whose images lie 11.9 Å apart. There, at one mean-value k-point, away from Γ, VASP relaxed 16 defect structures with PBEsol, and then, with r²SCAN+rVV10, the best at each charge that the defect held. A relaxation stops, often at its first step in the second functional, once it is predicted to gain under 4 meV more in the first or 8 meV in the second, and that gain is counted. One that runs out of steps may have up to 50 meV left. The size correction (after Kumagai and Oba) uses a static permittivity of 8 to 21 by axis.", "The remaining notes are on the crystal's structure and ground state.", "The gap in r²SCAN+rVV10 is typically 20 to 30% too narrow, by our tests."], "caution": "Some of these results are doubtful; see the notes after them.", "values": {"host_band_gap_eV": 2.59, "stable_charges": [0, -2], "further_charges_may_be_stable": true, "transition_levels": [{"charges": "0/-2", "above_valence_band_eV": 0.39, "below_conduction_band_eV": 2.19}], "formation_energy_with_fermi_level_at_valence_band_top_eV": {"0": 2.25, "-2": 3.03}, "formation_energy_with_fermi_level_in_mid_gap_eV": 0.45, "growth_for_these_energies": {"favours_the_defect": "most", "chemical_potentials_from_elements_at_0_K_eV": {"Te": 0.0}, "in_equilibrium_with": ["the phases into which the crystal would decompose, in its place", "elemental Te"]}}, "structure": {"cell": {"a": 7.246, "c": 6.138}, "sites": [["Ga", "4d", 0, 0.5, 0.25], ["Te", "2a", 0, 0, 0], ["S", "8h", 0.1662, 0.333, 0]], "relaxed_in": "r²SCAN+rVV10", "starting_structure": "a calculated one from the Alexandria database"}, "ground_state": {"method": "r²SCAN+rVV10", "program": "our DFT code", "energy_above_hull_meV_per_atom": 8, "magnetic_order": "none"}, "notes_on_the_results": {"notes": ["Aligned by the mean electrostatic potential, HSE06's valence-band top lies 0.35 eV below r²SCAN+rVV10's, and its conduction-band bottom 0.20 eV above r²SCAN+rVV10's, whose gap is 2.03 eV with the supercell's settings. These values leave out spin–orbit coupling, which hardly changes the ground state's gap. Unless it is said below, a deep level stays put while those edges move, so its depth changes by that edge's shift.", "The level (0/−2) is where those two charges cross, but the charge −1 may be stable between them, since its hole might trap itself in so polar a crystal, and no distortion that would trap it was calculated. The charge of 0 may not be stable at all, since the state at a charge of −1 may lie lower. It isn't known whether the defect can turn positive.", "At a charge of 0, one S atom nearby moves 1.6 Å towards the site, and then has 1 S at 2.13 Å and 2 Ga at 2.46 Å. At a charge of −2, its 4 nearest S (at first 2.70 Å away) move by under 0.05 Å on average.", "These energies put the crystal 8 meV per atom above its competing phases of other formulas, which is within the functional's error, so it is taken as level with them, which narrows the chemical potentials' range or fixes them.", "Where a closed shell's last filled and first empty orbitals lay close in energy and were at least partly localised, our DFT code relaxed it in r²SCAN+rVV10 both without spin and as a triplet. For the charge of +2, where they lay 0.51 eV apart, the triplet was then relaxed in VASP too, and there it lies 0.02 eV lower than the closed shell, and so takes its place. So the spin at +2 is unsure in r²SCAN+rVV10. No state with opposed spins and no net moment was sought.", "This method gives each carrier all of its band edge's move from r²SCAN to HSE06, or none of it, though a carrier may really take a part. Carriers in a wide orbital are given all of it, which raises the calculated state by 0.7 eV at a charge of +2, and may be too much. So the energy at a charge of +2 turns on that, and isn't settled.", "These further numbers aren't settled. A state at a charge of −1 isn't counted, since a carrier might trap itself more deeply. If it is counted, then by r²SCAN+rVV10's own states, at +2, 0, −1 and −2, the metastable (−1/−2) lies 0.16 eV above the valence-band top. A carrier in a wide orbital is counted from its band edge there, and moves with it from r²SCAN to HSE06. The energy of so spread a hole depends on the cell. At its one k-point, the perfect crystal's highest filled level lies 0.27 eV below the valence-band top.", "These numbers aren't settled, and are only for information. With the Fermi level at the valence-band top, the formation energy came out at 2.88 eV at a charge of +2.", "With the Fermi level less than 1.07 eV below the conduction-band bottom its energy is below zero, so it would form until it had pushed the Fermi level back.", "Only the nearest neighbours are listed, so longer bonds may be left out. HSE06 often makes so wide a gap too narrow, by a few tenths of an eV or, in the widest, by over 2 eV, so levels may lie further from one edge or both than is given, and one just inside the true gap may be missed. The edges' error also passes into the formation energies of charged states, and of those with a shallow or localised carrier."]}, "run_times": {"this_property": ["Our DFT code, r²SCAN single point, 2 runs (7 atoms): 8 s (4×4×4 k-mesh) and 10 s (256 k-points) on 4 vCPUs (AMD EPYC).", "Our DFT code, r²SCAN single point with band energies, 4 runs (7 atoms, 4×4×4 k-mesh): from 7 s (bands at 36 k-points) to 12 s (bands at 79 k-points) on 4 vCPUs (AMD EPYC), summing to 35 s.", "Our DFT code, HSE06 single point with band energies (7 atoms, 4×4×4 k-mesh, bands at 4 k-points): 46 s on 16 vCPUs (AMD EPYC).", "Our DFT code, r²SCAN single point with band energies (7 atoms, 108 k-points, bands at 4 k-points): 7 s on 4 vCPUs (AMD EPYC).", "Our DFT code, r²SCAN DFPT Γ-point phonons, permittivity and Born charges with their ground state (7 atoms, 96 k-points, further k-points of its own for the field's response): 15 s on 16 vCPUs (AMD EPYC).", "pydefect, finite-size charge corrections, 18 runs: 2 to 4 s each on 4 vCPUs, summing to 44 s.", "Our DFT code, r²SCAN+rVV10 relaxation of a supercell's atoms, to compare its spins, 2 runs (55 atoms, 1 k-point): 2.1 min (4 steps) and 8.4 min (spin-polarised, 8 steps) on 4 vCPUs (Intel Xeon).", "Its runs, timed or not, include those on the perfect crystal, and any on an element, but not those behind its hull of competing phases."]}}